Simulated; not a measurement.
{"formula": "RbSrPdF6", "space_group": "Imma", "property": "altermagnetism and spin splitting", "method": {"name": "r²SCAN", "program": "dft", "known_error": "Its classing of a given order agreed with a second analysis for all 137 antiferromagnets in our tests, and r²SCAN overstated the largest splitting by 40% in the one metal that we set against photoemission (Yang et al., arXiv:2405.12575)."}, "notes": ["These values belong to the calculated collinear order, which may well not be the real one, and another order would have others.", "The remaining notes are on the crystal's structure and ground state.", "r²SCAN can choose the wrong magnetic order, or give one to a crystal that really has none."], "caution": "Some of these results are doubtful; see the notes after them.", "structure": {"cell": {"a": 7.824, "b": 7.9, "c": 10.153}, "sites": [["Rb", "4e", 0, 0.25, 0.657], ["Sr", "4c", 0.25, 0.25, 0.25], ["Pd", "4a", 0, 0, 0], ["F", "4e", 0, 0.25, 0.0843], ["F", "4e", 0, 0.25, 0.3807], ["F", "16j", 0.1764, 0.0351, 0.8661]], "relaxed_in": "r²SCAN", "starting_structure": "a calculated one from the Alexandria database"}, "values": {"is_altermagnet": true, "largest_spin_moment_within_a_sphere_μB": 0.57, "wave_type": "d", "mean_splitting_in_the_top_1_eV_of_filled_states_eV": 0.005, "mean_splitting_in_the_bottom_1_eV_of_empty_states_eV": 0.007, "largest_splitting_in_those_filled_states_eV": 0.05, "is_clearly_below_other_sorts_of_order": false, "best_other_order_less_best_altermagnet_meV_per_magnetic_atom": 0.0}, "ground_state": {"method": "r²SCAN", "program": "dft", "energy_above_hull_meV_per_atom": 46, "magnetic_order": "antiferromagnetic"}, "notes_on_the_results": {"notes": ["In the calculated order, spins are opposed in all of the Pd–Pd pairs at 3.95 Å. The real crystal's pattern can be another.", "It is an altermagnet, of d-wave type. No translation or inversion takes one spin's atoms to the other's, but a twofold rotation does. So the two spins' bands are split, with a sign that changes across two surfaces through Γ. Of the orders that were searched, the best that isn't an altermagnet lies within 0.5 meV per Pd of it, which is too close to rank. That compares the best order of each sort on the structure and k-points of the search's rougher runs, and so leaves out what each gains by relaxing. An order that alternates from cell to cell is no altermagnet. For each of the 4 distinct ways to double the cell, the one that is most like this order was also run, with no atom moved from this order's own relaxed structure. The lowest of those, which alternates across the (101) planes, lies within 0.5 meV per Pd of it, which is too close to rank. The energy that is given for the best other order counts the lowest of the doubled cells too.", "The splittings leave out spin–orbit coupling, and are between each band and the same band of the other spin at its k-point. A mean splitting is over a mesh of 251 k-points that is skewed to keep off the planes where symmetry allows no splitting. The largest splitting found in the top 1 eV of the filled states is 0.050 eV, between −1.05 and −1.00 eV from the valence top, at a point near k = (0.06, 0.27, 0.61). Bands are paired in order of energy, which understates a splitting where they cross. Here k is in the reciprocal axes of the conventional cell.", "The remaining notes are on the crystal's structure and ground state.", "Without a U, the gap in r²SCAN of a compound with moments on an open d shell can be several times too narrow."]}, "run_times": {"this_property": ["r²SCAN single point with band energies (18 atoms, 5×5×5 k-mesh, bands at 125 k-points, spin-polarised): 26 s on 16 vCPUs (AMD EPYC).", "r²SCAN single point, 5 runs (spin-polarised): from 13 s (18 atoms, 4×4×4 k-mesh) to 59 s (36 atoms, 32 k-points) on 16 vCPUs (Intel Xeon), summing to 2.5 min.", "Together these used 46 vCPU-minutes."]}}